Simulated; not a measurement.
{"formula": "Ca6Au5Zn", "space_group": "Immm", "property": "Mössbauer parameters", "of": {"nucleus": "197Au"}, "method": {"name": "r²SCAN", "program": "dft", "known_error": "Those of linear gold(I) were 11 to 38% too small, and those of square-planar gold(III) up to 1.9 mm/s off, most of all where the measured one is near zero."}, "notes": ["Spin–orbit coupling is left out, which can move the gradients at and beside Au. In our tests it moved some heavy elements' by next to nothing, and Bi's in Bi₂Se₃ by over half.", "The line was fitted to shifts from −1.47 to +2.45 mm/s, so one outside that range may be further off."], "caution": "Some of these results are doubtful; see the notes after them.", "structure": {"cell": {"a": 5.113, "b": 7.204, "c": 15.329}, "sites": [["Ca", "4g", 0, 0.2462, 0], ["Ca", "8l", 0, 0.2517, 0.3317], ["Au", "2b", 0, 0.5, 0.5], ["Au", "4i", 0, 0, 0.1674], ["Au", "4j", 0.5, 0, 0.3392], ["Zn", "2c", 0.5, 0.5, 0]], "relaxed_in": "r²SCAN", "starting_structure": "a calculated one from the Alexandria database"}, "values": {"sites": {"Au1": {"isomer_shift_mm_per_s": null, "quadrupole_splitting_mm_per_s": -0.91, "Vzz_1e21_V_per_m2": -8.48, "asymmetry": 0.3, "Vzz_axis": "along b"}, "Au2": {"isomer_shift_mm_per_s": null, "quadrupole_splitting_mm_per_s": null}, "Au3": {"isomer_shift_mm_per_s": null, "quadrupole_splitting_mm_per_s": 0.6, "Vzz_1e21_V_per_m2": 5.34, "asymmetry": 0.65, "Vzz_axis": "along b"}}}, "ground_state": {"method": "r²SCAN", "program": "dft", "energy_above_hull_meV_per_atom": 50, "magnetic_order": "none"}, "notes_on_the_results": {"notes": ["The parameters are for atoms at rest. Velocities are for the γ ray of 77.3 keV. The splitting has the sign of eQVzz, for the ground level's tabulated quadrupole moment Q of +547 mb (Stone, IAEA, INDC(NDS)-0833, 2021). A site's number counts its element's sites in the structure's order.", "At Au1 the isomer shift comes out as +6.43 mm/s.", "At Au1, a coarser mesh of k-points changes the quadrupole splitting by 0.06 mm/s.", "At Au2 the isomer shift comes out as +6.68 mm/s.", "At Au2 the calculation gives a quadrupole splitting of −0.05 mm/s, from Vzz = −0.47 along a and η = 0.63 (a coarser mesh of k-points changes it by 0.06 mm/s), with Vzz in 10²¹ V/m². The mesh changes the quadrupole splitting by more than its size, so it isn't given as a value.", "At Au3 the isomer shift comes out as +6.29 mm/s.", "At Au3, a coarser mesh of k-points changes the quadrupole splitting by 0.07 mm/s.", "By Löwdin's projections in the DFT code, Au1's d orbitals hold 9.71 electrons, and dxy + dx²−y² − (dxz + dyz)/2 − dz² is 0.00, with z along the axis of Vzz; Au2's d orbitals hold 9.71 electrons, and dxy + dx²−y² − (dxz + dyz)/2 − dz² is 0.00, with z along the axis of Vzz; Au3's d orbitals hold 9.70 electrons, and dxy + dx²−y² − (dxz + dyz)/2 − dz² is 0.00, with z along the axis of Vzz. These counts move charge from anions to cations, so they compare only between sites with like neighbours, and to about 0.03 electron. A positive imbalance makes Vzz more positive, but uneven p orbitals, which aren't counted, often outweigh it.", "The isomer shift is against a source in Pt, from the density at the nucleus by a straight line that is fitted to the measured shifts of 12 sites. It misses those by nearly a fifth of their range, so the shift isn't given as a value.", "The remaining notes are on the crystal's structure and ground state.", "The crystal's relaxation began in space group C2/m with 12 atoms in the primitive cell, and ended within 0.03 Å of the higher symmetry of space group Immm."]}, "run_times": {"this_property": ["r²SCAN single point with electric field gradients (12 atoms, 648 k-points): 40 s on 4 vCPUs (Intel Xeon).", "r²SCAN single point with electric field gradients on a coarser k-mesh as a check (12 atoms, 320 k-points): 28 s on 4 vCPUs (Intel Xeon).", "r²SCAN single point (12 atoms, 320 k-points): 17 s on 16 vCPUs (AMD EPYC).", "Together these used 9.1 vCPU-minutes."]}}